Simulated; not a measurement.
{"series": "Ions by the loss of O from V(O)X2, in the gas", "what_changes": "the ligand X", "about": "These values are gathered from the members' own records, and the series may have further members that aren't given here. A pair of members is compared in the methods that have both. The methods disagree on it if two put it in opposite orders, each by more than any stated margin, and it's otherwise too close to tell if one is within that margin. Signs are counted likewise. A percentage is null where the mean size is within the margin. Agreement between methods doesn't show that they're right.", "quantities": [{"quantity": "the threshold at 0 K of dissociative attachment, with the electron on what is lost, in eV", "methods_and_checks": ["A threshold is the least energy that an electron has to bring for the parts at rest, with no barrier or resonance calculated, and a negative one means that the step gives out energy. Single points in PySCF, in a triple-zeta basis with diffuse functions (quadruple zeta for CCSD(T)), on ωB97X-D3(BJ) structures, with a shared spin–orbit shift and, unless the value is vertical, zero-point energy. A member may never have been made. Each ion has the lowest form that any start reached. Other isomers weren't searched for, and may lie lower. Thresholds of attachment aren't checked against measurements."], "members": [{"member": "e⁻ + V(O)H2 → VH2 + O⁻ (X = H)", "note": "ωB97M-V is 0.76 eV from CCSD(T) for this value, so the main value is unsure. CCSD(T) is unsure, since its triples move it by 1.05 eV for this value.", "ωB97M-V": 4.51, "PBE0-D3(BJ)": 4.65, "r²SCAN-D4": 5.15, "B2GP-PLYP-D3(BJ)": 5.25, "CCSD(T)": 5.27}, {"member": "e⁻ + V(O)Me2 → VMe2 + O⁻ (X = Me)", "note": "ωB97M-V is 0.73 eV from CCSD(T) for this value, so the main value is unsure. CCSD(T) is unsure, since its triples move it by 1.02 eV for this value.", "ωB97M-V": 4.75, "PBE0-D3(BJ)": 4.86, "r²SCAN-D4": 5.38, "B2GP-PLYP-D3(BJ)": 5.46, "CCSD(T)": 5.48}, {"member": "e⁻ + VOF2 → VF2 + O⁻ (X = F)", "note": "ωB97M-V is 0.63 eV from CCSD(T) for this value, so the main value is unsure. CCSD(T) is unsure, since its triples move it by 1.03 eV for this value.", "ωB97M-V": 4.09, "PBE0-D3(BJ)": 4.17, "r²SCAN-D4": 4.81, "B2GP-PLYP-D3(BJ)": 4.7, "CCSD(T)": 4.72}, {"member": "e⁻ + VOCl2 → VCl2 + O⁻ (X = Cl)", "note": "ωB97M-V is 0.68 eV from CCSD(T) for this value, so the main value is unsure. CCSD(T) is unsure, since its triples move it by 1.14 eV for this value.", "ωB97M-V": 4.0, "PBE0-D3(BJ)": 4.14, "r²SCAN-D4": 4.75, "B2GP-PLYP-D3(BJ)": 4.79, "CCSD(T)": 4.68}, {"member": "e⁻ + VOBr2 → VBr2 + O⁻ (X = Br)", "note": "ωB97M-V is 0.71 eV from CCSD(T) for this value, so the main value is unsure. CCSD(T) is unsure, since its triples move it by 1.17 eV for this value.", "ωB97M-V": 3.97, "PBE0-D3(BJ)": 4.14, "r²SCAN-D4": 4.74, "B2GP-PLYP-D3(BJ)": 4.83, "CCSD(T)": 4.68}, {"member": "e⁻ + VO(NH2)2 → V(NH2)2 + O⁻ (X = NH2, amido)", "note": "ωB97M-V is 0.68 eV from CCSD(T) for this value, so the main value is unsure. CCSD(T) is unsure, since its triples move it by 1.05 eV for this value.", "ωB97M-V": 4.91, "PBE0-D3(BJ)": 5.0, "r²SCAN-D4": 5.52, "B2GP-PLYP-D3(BJ)": 5.62, "CCSD(T)": 5.6}, {"member": "e⁻ + VO(OH)2 → V(OH)2 + O⁻ (X = OH, hydroxo)", "note": "ωB97M-V is 0.59 eV from CCSD(T) for this value, so the main value is unsure. CCSD(T) is unsure, since its triples move it by 1.03 eV for this value.", "ωB97M-V": 4.28, "PBE0-D3(BJ)": 4.36, "r²SCAN-D4": 4.98, "B2GP-PLYP-D3(BJ)": 4.89, "CCSD(T)": 4.87}, {"member": "e⁻ + VO(OMe)2 → V(OMe)2 + O⁻ (X = OMe, methoxo)", "note": "ωB97M-V is 0.62 eV from CCSD(T) for this value, so the main value is unsure. CCSD(T) is unsure, since its triples move it by 1.05 eV for this value.", "ωB97M-V": 4.26, "PBE0-D3(BJ)": 4.31, "r²SCAN-D4": 4.93, "B2GP-PLYP-D3(BJ)": 4.9, "CCSD(T)": 4.88}, {"member": "e⁻ + VO(OiPr)2 → V(OiPr)2 + O⁻ (X = OiPr, isopropoxo)", "ωB97M-V": 4.32, "PBE0-D3(BJ)": 4.37, "r²SCAN-D4": 4.99, "B2GP-PLYP-D3(BJ)": 4.97}], "agreement": {"margin": 0.05, "all methods": {"on_each_member's_sign": {"agree": 9, "disagree": 0}, "on_each_pair's_order": {"agree": 31, "disagree": 2, "too_close_to_tell": 3}}, "PBE0-D3(BJ) against ωB97M-V": {"on_each_member's_sign": {"agree": 9, "disagree": 0}, "on_each_pair's_order": {"agree": 31, "disagree": 0, "too_close_to_tell": 5}, "mean_difference": 0.101, "mean_absolute_difference_as_percent_of_the_mean_size": 2.3, "mean_absolute_difference_in_changes_between_members_as_percent_of_their_mean_size": 13.0}, "r²SCAN-D4 against ωB97M-V": {"on_each_member's_sign": {"agree": 9, "disagree": 0}, "on_each_pair's_order": {"agree": 33, "disagree": 0, "too_close_to_tell": 3}, "mean_difference": 0.684, "mean_absolute_difference_as_percent_of_the_mean_size": 15.8, "mean_absolute_difference_in_changes_between_members_as_percent_of_their_mean_size": 17.2}, "B2GP-PLYP-D3(BJ) against ωB97M-V": {"on_each_member's_sign": {"agree": 9, "disagree": 0}, "on_each_pair's_order": {"agree": 31, "disagree": 2, "too_close_to_tell": 3}, "mean_difference": 0.702, "mean_absolute_difference_as_percent_of_the_mean_size": 16.2, "mean_absolute_difference_in_changes_between_members_as_percent_of_their_mean_size": 26.0}, "CCSD(T) against ωB97M-V": {"on_each_member's_sign": {"agree": 8, "disagree": 0}, "on_each_pair's_order": {"agree": 24, "disagree": 0, "too_close_to_tell": 4}, "mean_difference": 0.676, "mean_absolute_difference_as_percent_of_the_mean_size": 15.6, "mean_absolute_difference_in_changes_between_members_as_percent_of_their_mean_size": 17.1}}}, {"quantity": "the threshold at 0 K of dissociative ionisation, in eV", "methods_and_checks": ["A threshold is the least energy that an electron has to bring for the parts at rest, with no barrier or resonance calculated, and a negative one means that the step gives out energy. Single points in PySCF, in a triple-zeta basis with diffuse functions (quadruple zeta for CCSD(T)), on ωB97X-D3(BJ) structures, with a shared spin–orbit shift and, unless the value is vertical, zero-point energy. A member may never have been made. Each ion has the lowest form that any start reached. Other isomers weren't searched for, and may lie lower. The check that follows covers only the members that are marked as within it. On 16 measured thresholds of dissociative ionisation (of halomethanes, three hydrides and three carbonyls), ωB97M-V is off by a mean of 0.25 eV (2.1%), which passes the limit of 3% that was set beforehand, as do its trends."], "members": [{"member": "e⁻ + V(O)H2 → VH2⁺ (rearranged) + O + 2 e⁻ (X = H)", "note": "VH2⁺ has 1 new H–H contact at a bonding distance (0.77 Å). So this value isn't comparable with an intact ion's. ωB97M-V is 0.75 eV from CCSD(T) for this value, so the main value is unsure. CCSD(T) is unsure, since its triples move it by 1.35 eV for this value. Its own record has more doubts.", "ωB97M-V": 12.8, "PBE0-D3(BJ)": 12.77, "r²SCAN-D4": 13.58, "B2GP-PLYP-D3(BJ)": 13.25, "CCSD(T)": 13.54}, {"member": "e⁻ + V(O)Me2 → VMe2⁺ (rearranged) + O + 2 e⁻ (X = Me)", "note": "VMe2⁺ has 2 new V–H contacts at a bonding distance (2.04 Å) and 1 new C–C contact at a bonding distance (1.53 Å). So this value isn't comparable with an intact ion's. ωB97M-V is 0.83 eV from CCSD(T) for this value, so the main value is unsure. CCSD(T) is unsure, since its triples move it by 1.41 eV for this value.", "ωB97M-V": 12.68, "PBE0-D3(BJ)": 12.65, "r²SCAN-D4": 13.56, "B2GP-PLYP-D3(BJ)": 13.25, "CCSD(T)": 13.51}, {"member": "e⁻ + VOCl2 → VCl2⁺ + O + 2 e⁻ (X = Cl)", "note": "ωB97M-V is 0.54 eV from CCSD(T) for this value, so the main value is unsure. CCSD(T) is unsure, since its triples move it by 0.83 eV for this value.", "ωB97M-V": 14.61, "PBE0-D3(BJ)": 14.55, "r²SCAN-D4": 15.1, "B2GP-PLYP-D3(BJ)": 15.22, "CCSD(T)": 15.16}, {"member": "e⁻ + VOBr2 → VBr2⁺ + O + 2 e⁻ (X = Br)", "note": "ωB97M-V is 0.48 eV from CCSD(T) for this value, so the main value is unsure. CCSD(T) is unsure, since its triples move it by 0.80 eV for this value.", "ωB97M-V": 14.46, "PBE0-D3(BJ)": 14.34, "r²SCAN-D4": 14.8, "B2GP-PLYP-D3(BJ)": 15.03, "CCSD(T)": 14.93}, {"member": "e⁻ + VO(NH2)2 → V(NH2)2⁺ + O + 2 e⁻ (X = NH2, amido)", "note": "ωB97M-V is 0.53 eV from CCSD(T) for this value, so the main value is unsure. CCSD(T) is unsure, since its triples move it by 0.89 eV for this value.", "ωB97M-V": 13.35, "PBE0-D3(BJ)": 13.26, "r²SCAN-D4": 13.74, "B2GP-PLYP-D3(BJ)": 13.88, "CCSD(T)": 13.88}, {"member": "e⁻ + VO(OH)2 → V(OH)2⁺ + O + 2 e⁻ (X = OH, hydroxo)", "note": "ωB97M-V is 0.60 eV from CCSD(T) for this value, so the main value is unsure. CCSD(T) is unsure, since its triples move it by 1.00 eV for this value.", "ωB97M-V": 13.32, "PBE0-D3(BJ)": 13.33, "r²SCAN-D4": 14.16, "B2GP-PLYP-D3(BJ)": 13.85, "CCSD(T)": 13.92}, {"member": "e⁻ + VO(OMe)2 → V(OMe)2⁺ + O + 2 e⁻ (X = OMe, methoxo)", "note": "ωB97M-V is 0.58 eV from CCSD(T) for this value, so the main value is unsure. CCSD(T) is unsure, since its triples move it by 0.98 eV for this value.", "ωB97M-V": 12.82, "PBE0-D3(BJ)": 12.79, "r²SCAN-D4": 13.58, "B2GP-PLYP-D3(BJ)": 13.29, "CCSD(T)": 13.4}, {"member": "e⁻ + VO(OiPr)2 → V(OiPr)2⁺ + O + 2 e⁻ (X = OiPr, isopropoxo)", "ωB97M-V": 12.67, "PBE0-D3(BJ)": 12.6, "r²SCAN-D4": 13.4, "B2GP-PLYP-D3(BJ)": 13.12}], "agreement": {"margin": 0.05, "all methods": {"on_each_member's_sign": {"agree": 8, "disagree": 0}, "on_each_pair's_order": {"agree": 23, "disagree": 1, "too_close_to_tell": 4}}, "PBE0-D3(BJ) against ωB97M-V": {"on_each_member's_sign": {"agree": 8, "disagree": 0}, "on_each_pair's_order": {"agree": 25, "disagree": 0, "too_close_to_tell": 3}, "mean_difference": -0.0525, "mean_absolute_difference_as_percent_of_the_mean_size": 0.4, "mean_absolute_difference_in_changes_between_members_as_percent_of_their_mean_size": 5.5}, "r²SCAN-D4 against ωB97M-V": {"on_each_member's_sign": {"agree": 8, "disagree": 0}, "on_each_pair's_order": {"agree": 23, "disagree": 0, "too_close_to_tell": 5}, "mean_difference": 0.651, "mean_absolute_difference_as_percent_of_the_mean_size": 4.9, "mean_absolute_difference_in_changes_between_members_as_percent_of_their_mean_size": 28.1}, "B2GP-PLYP-D3(BJ) against ωB97M-V": {"on_each_member's_sign": {"agree": 8, "disagree": 0}, "on_each_pair's_order": {"agree": 23, "disagree": 0, "too_close_to_tell": 5}, "mean_difference": 0.522, "mean_absolute_difference_as_percent_of_the_mean_size": 3.9, "mean_absolute_difference_in_changes_between_members_as_percent_of_their_mean_size": 8.2}, "CCSD(T) against ωB97M-V": {"on_each_member's_sign": {"agree": 7, "disagree": 0}, "on_each_pair's_order": {"agree": 17, "disagree": 1, "too_close_to_tell": 3}, "mean_difference": 0.614, "mean_absolute_difference_as_percent_of_the_mean_size": 4.6, "mean_absolute_difference_in_changes_between_members_as_percent_of_their_mean_size": 16.1}}}, {"quantity": "the threshold at 0 K of dissociative attachment, with the electron on what remains, in eV", "methods_and_checks": ["A threshold is the least energy that an electron has to bring for the parts at rest, with no barrier or resonance calculated, and a negative one means that the step gives out energy. Single points in PySCF, in a triple-zeta basis with diffuse functions (quadruple zeta for CCSD(T)), on ωB97X-D3(BJ) structures, with a shared spin–orbit shift and, unless the value is vertical, zero-point energy. A member may never have been made. Each ion has the lowest form that any start reached. Other isomers weren't searched for, and may lie lower. Thresholds of attachment aren't checked against measurements."], "members": [{"member": "e⁻ + V(O)H2 → VH2⁻ + O (X = H)", "note": "ωB97M-V is 0.68 eV from CCSD(T) for this value, so the main value is unsure. CCSD(T) is unsure, since its triples move it by 1.15 eV for this value.", "ωB97M-V": 5.28, "PBE0-D3(BJ)": 5.24, "r²SCAN-D4": 5.88, "B2GP-PLYP-D3(BJ)": 5.96, "CCSD(T)": 5.96}, {"member": "e⁻ + V(O)Me2 → VMe2⁻ + O (X = Me)", "note": "ωB97M-V is 0.58 eV from CCSD(T) for this value, so the main value is unsure. CCSD(T) is unsure, since its triples move it by 1.15 eV for this value.", "ωB97M-V": 5.65, "PBE0-D3(BJ)": 5.57, "r²SCAN-D4": 6.18, "B2GP-PLYP-D3(BJ)": 6.34, "CCSD(T)": 6.24}, {"member": "e⁻ + VOCl2 → VCl2⁻ + O (X = Cl)", "note": "ωB97M-V is 0.74 eV from CCSD(T) for this value, so the main value is unsure. CCSD(T) is unsure, since its triples move it by 1.31 eV for this value.", "ωB97M-V": 3.91, "PBE0-D3(BJ)": 3.89, "r²SCAN-D4": 4.67, "B2GP-PLYP-D3(BJ)": 4.62, "CCSD(T)": 4.65}, {"member": "e⁻ + VOBr2 → VBr2⁻ + O (X = Br)", "note": "ωB97M-V is 0.77 eV from CCSD(T) for this value, so the main value is unsure. CCSD(T) is unsure, since its triples move it by 1.36 eV for this value.", "ωB97M-V": 3.66, "PBE0-D3(BJ)": 3.68, "r²SCAN-D4": 4.48, "B2GP-PLYP-D3(BJ)": 4.45, "CCSD(T)": 4.43}, {"member": "e⁻ + VO(NH2)2 → V(NH2)2⁻ + O (X = NH2, amido)", "note": "The methods disagree on the spin of V(NH2)2⁻: the triplet is lower in ωB97M-V, by up to 0.06 eV. The relaxed V(NH2)2⁻ is taken as the quintet in every method. ωB97M-V is 0.53 eV from CCSD(T) for this value, so the main value is unsure. Its own record has more doubts.", "ωB97M-V": 6.15, "PBE0-D3(BJ)": 6.03, "r²SCAN-D4": 6.72, "B2GP-PLYP-D3(BJ)": 6.76, "CCSD(T)": 6.69}, {"member": "e⁻ + VO(OH)2 → V(OH)2⁻ + O (X = OH, hydroxo)", "note": "The methods disagree on the spin of V(OH)2⁻: the quintet is lower in r²SCAN-D4, by up to 0.06 eV. The relaxed V(OH)2⁻ is taken as the triplet in every method. ωB97M-V is 0.59 eV from CCSD(T) for this value, so the main value is unsure. Its own record has more doubts.", "ωB97M-V": 5.46, "PBE0-D3(BJ)": 5.61, "r²SCAN-D4": 6.38, "B2GP-PLYP-D3(BJ)": 6.2, "CCSD(T)": 6.04}, {"member": "e⁻ + VO(OMe)2 → V(OMe)2⁻ + O (X = OMe, methoxo)", "note": "ωB97M-V is 0.63 eV from CCSD(T) for this value, so the main value is unsure. CCSD(T) is unsure, since its triples move it by 1.06 eV for this value. Its own record has more doubts.", "ωB97M-V": 5.36, "PBE0-D3(BJ)": 5.52, "r²SCAN-D4": 6.29, "B2GP-PLYP-D3(BJ)": 6.19, "CCSD(T)": 5.99}, {"member": "e⁻ + VO(OiPr)2 → V(OiPr)2⁻ + O (X = OiPr, isopropoxo)", "note": "In the reference determinant of B2GP-PLYP-D3(BJ), V(OiPr)2⁻ is a mixture of spins (⟨S²⟩ is 2.71, against 2.00 for a pure triplet), which makes B2GP-PLYP-D3(BJ) less sure.", "ωB97M-V": 5.35, "PBE0-D3(BJ)": 5.56, "r²SCAN-D4": 6.32, "B2GP-PLYP-D3(BJ)": 6.24}], "agreement": {"margin": 0.05, "all methods": {"on_each_member's_sign": {"agree": 8, "disagree": 0}, "on_each_pair's_order": {"agree": 21, "disagree": 3, "too_close_to_tell": 4}}, "PBE0-D3(BJ) against ωB97M-V": {"on_each_member's_sign": {"agree": 8, "disagree": 0}, "on_each_pair's_order": {"agree": 23, "disagree": 0, "too_close_to_tell": 5}, "mean_difference": 0.035, "mean_absolute_difference_as_percent_of_the_mean_size": 2.0, "mean_absolute_difference_in_changes_between_members_as_percent_of_their_mean_size": 15.4}, "r²SCAN-D4 against ωB97M-V": {"on_each_member's_sign": {"agree": 8, "disagree": 0}, "on_each_pair's_order": {"agree": 24, "disagree": 3, "too_close_to_tell": 1}, "mean_difference": 0.762, "mean_absolute_difference_as_percent_of_the_mean_size": 14.9, "mean_absolute_difference_in_changes_between_members_as_percent_of_their_mean_size": 22.1}, "B2GP-PLYP-D3(BJ) against ωB97M-V": {"on_each_member's_sign": {"agree": 8, "disagree": 0}, "on_each_pair's_order": {"agree": 25, "disagree": 0, "too_close_to_tell": 3}, "mean_difference": 0.742, "mean_absolute_difference_as_percent_of_the_mean_size": 14.6, "mean_absolute_difference_in_changes_between_members_as_percent_of_their_mean_size": 11.4}, "CCSD(T) against ωB97M-V": {"on_each_member's_sign": {"agree": 7, "disagree": 0}, "on_each_pair's_order": {"agree": 19, "disagree": 0, "too_close_to_tell": 2}, "mean_difference": 0.647, "mean_absolute_difference_as_percent_of_the_mean_size": 12.8, "mean_absolute_difference_in_changes_between_members_as_percent_of_their_mean_size": 9.9}}}]}